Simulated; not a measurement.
{"formula": "VB", "space_group": "Cmcm", "property": "phonon-limited electrical resistivity", "method": {"name": "Harmonic phonons and their coupling to the electrons by linear response in r²SCAN, without spin–orbit coupling, and then the Boltzmann equation, whose result our own script scales to the converged plasma energy", "program": "dft", "known_error": "In our tests it gave 0.35 to 1.6 times the measured resistivities of 37 compounds, and typically 0.85 times."}, "notes": ["The mesh of phonons stands for a supercell 12 Å wide. The electrons' smearing of 0.4 eV, with which the phonons were calculated, can hide a weak charge-density wave. For the sums over the Fermi surface, the phonons and their coupling were interpolated onto a much denser mesh.", "The resistivity that is given without an axis is the inverse of the conductivity's mean over directions, the mean free path is a mean too, and the plasma energy a root mean square.", "In our tests on 20 superconductors, λ in r²SCAN was typically 1.5 times the value inferred from experiment."], "caution": "Some of these results are doubtful; see the notes after them.", "structure": {"cell": {"a": 3.031, "b": 8.004, "c": 2.957}, "sites": [["V", "4c", 0, 0.1476, 0.25], ["B", "4c", 0, 0.4373, 0.25]], "relaxed_in": "r²SCAN", "starting_structure": "a measured one from the Crystallography Open Database"}, "values": {"resistivity_300K_microohm_cm": 10, "resistivity_by_axis_300K_microohm_cm": {"a": 14, "b": 8.9, "c": 9.0}, "resistivity_rise_300K_percent_per_K": 0.49, "resistivity_77K_microohm_cm": 0.36, "resistivity_of_8nm_wire_along_best_of_three_axes_300K_microohm_cm": 22, "current_weighted_mean_free_path_300K_nm": 15, "drude_lifetime_300K_fs": 28, "electronic_thermal_conductivity_by_wiedemann_franz_300K_W_per_m_K": 73, "plasma_energy_eV": 4.2, "plasma_energy_by_axis_eV": {"a": 3.5, "b": 4.5, "c": 4.4}, "root_mean_square_fermi_speed_1e6_m_per_s": 0.45, "states_of_both_spins_at_fermi_level_per_eV_per_atom": 0.29, "electron_phonon_coupling_lambda": 0.2, "transport_electron_phonon_coupling": 0.2, "phonon_energy_below_which_half_of_the_transport_coupling_lies_meV": 40, "phonon_energy_below_which_half_of_the_resistivity_at_77K_lies_meV": 35}, "measured": ["Measured: resistivity 35 μΩ cm (CrB type).", "Measured: resistivity 35 μΩ cm (293 K).", "Measured: resistivity 35 μΩ cm (approximate)."], "ground_state": {"method": "r²SCAN", "program": "dft", "energy_above_hull_meV_per_atom": 0, "magnetic_order": "none"}, "notes_on_the_results": {"notes": ["In μΩ cm, the resistivity is 1207 times the transport coupling, λ_tr, over the square of the plasma energy in eV, times 0.76 for how fully 300 K excites the phonons, and times 0.94 for the rest: the current favours the states that scatter least, and the bands change within kT of the Fermi level. The rise with temperature and the value at 77 K are by Ziman's formula, which at 77 K lay 10 to 80% above the full Boltzmann equation in our tests.", "The wire is a square one along b, the best of three directions at right angles, whose walls scatter every electron diffusely. Wires in other directions may differ: in our two tests on cubic metals, they gave up to 7% more in NiAl, and about twice as much in ReO₃.", "The mean free path isn't scaled to the converged plasma energy, and its convergence with the mesh for the Fermi surface wasn't checked. With an eighth of the points on the mesh for the Fermi surface, the resistivity comes out 5% lower, and changes by up to 6% along single directions, and the wire's differs by 7%. That is usually mostly the coarser mesh's own error, and no error bar. The full mesh's density of states is within 3% of the converged one. The phonons' own mesh wasn't refined. At q = (0, 0, 0.5), q = (0, 1, 0.5) and q = (0.5, 0.5, 0) in the reciprocal axes of the cell that is given, where a distortion would double the primitive cell, the phonons are merely interpolated, so an instability there could be missed."]}, "run_times": {"this_property": ["r²SCAN single point (4 atoms, 240 k-points): 3 s on 4 vCPUs (AMD EPYC).", "r²SCAN relaxation (4 atoms, 1,056 k-points, 3 steps): 8 s on 4 vCPUs (AMD EPYC).", "r²SCAN relaxation (4 atoms, 5,760 k-points, 4 steps): 9 s on 16 vCPUs (AMD EPYC).", "r²SCAN DFPT electron–phonon coupling with its ground state, Boltzmann resistivity and Eliashberg equations (4 atoms, 972 k-points, 36-point q-mesh, 18,432-point fine k- and q-mesh): 27 min on 16 vCPUs (AMD EPYC).", "Together these used 7.3 vCPU-hours."]}}